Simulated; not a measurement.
{"formula": "Y3Co4Ge4", "space_group": "I-43m", "property": "magnetic ground state among collinear orders", "method": {"name": "r²SCAN", "program": "dft", "known_error": "On metals of V to Ni other than oxides and halides in our tests, it told rightly whether a magnet has a net moment or is an antiferromagnet in 82 of 96, made strong magnets' net moments 14% too large on average, and gave moments to 13 of 22 that have no magnetic order. Its competing phases and elements may have used any of our builds. Put on one zero, their energies agreed within 0.13 meV per atom in nine of ten, but about one magnetic run in fifty ended in another state."}, "notes": ["The moments are spins alone, and a site's is that within a sphere whose radius is about 0.4 of its atom's shortest bond.", "r²SCAN puts the magnetic metals Cr, Fe and Co too low in energy beside many of their compounds, so one that has been made can seem unstable, most of all where that element is among its competing phases.", "Plain r²SCAN's moments in the antiferromagnetic metals that we tested were about right where the measured ones are large, but 1 to 2 μB too high where those are about 2 μB or less. Plain r²SCAN also gives moments, small or large, to many metals that have no magnetic order."], "caution": "Some of these results are doubtful; see the notes after them.", "structure": {"cell": {"a": 7.231}, "sites": [["Y", "6b", 0, 0.5, 0.5], ["Co", "8c", 0.1292, 0.1292, 0.1292], ["Ge", "8c", 0.3098, 0.3098, 0.3098]], "relaxed_in": "r²SCAN", "starting_structure": "a calculated one from the Alexandria database"}, "values": {"magnetic_order": "antiferromagnetic", "kind_of_order_is_decided_in_this_method": true, "net_moment_μB_per_formula_unit": 0.0, "site_moments_μB": {"Co": [1.04, -1.04]}, "list_of_orders": [{"order": "the ground state's order (spins opposed in none of the Co–Co pairs at 2.63 Å and all at 4.38 Å)", "energy_meV_per_magnetic_atom": -69}, {"order": "spins opposed in none of the Co–Co pairs at 2.63 Å and half at 4.38 Å", "energy_meV_per_magnetic_atom": -54}, {"order": "spins opposed in half of the Co–Co pairs at 2.63 Å and half at 4.38 Å (0.8 μB on Co)", "energy_meV_per_magnetic_atom": -2.7}, {"order": "parallel spins (0.8 μB on Co)", "energy_meV_per_magnetic_atom": 0}, {"order": "spins opposed in all of the Co–Co pairs at 2.63 Å and all at 4.38 Å (1.0 μB on only half of the Co)", "energy_meV_per_magnetic_atom": 11.2}]}, "ground_state": {"method": "r²SCAN", "program": "dft", "energy_above_hull_meV_per_atom": 52}, "notes_on_the_results": {"notes": ["By their coarse meshes of k-points, the list's energies can be several meV off.", "Spins are parallel out to 2.64 Å, and opposed in all of the Co–Co pairs at 4.38 Å and in none at 5.68 Å. The spins form (100) layers 1.9 Å apart, two up and two down.", "This is the lowest state found from eight collinear starts. The list's distances and energies, per Co, are from rougher runs with fewer k-points, on the structure relaxed from parallel spins. With the two compared states relaxed and with the full k-points, this state lies 71 meV per Co below parallel spins. The list leaves out further states, from +7.7 up."]}}